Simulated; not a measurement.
{"formula": "TlCu2TeSe", "space_group": "I4mm", "property": "relaxed structure and formation energy", "method": {"name": "r²SCAN", "program": "our DFT code", "known_error": "On layered and molecular crystals in our tests, it missed measured formation enthalpies by 0.09 eV per atom on average, and without dispersion forces made volumes 4% too large. Its competing phases and elements may have used any of our builds. Put on one zero, their energies agreed within 0.13 meV per atom in nine of ten, but about one magnetic run in fifty ended in another state."}, "notes": ["A learned potential took the relaxation's first steps, and DFT finished it. No distortion of lower symmetry was looked for, except any that an order of spins or orbitals brings, so the crystal may be unstable against one.", "The values with spin–orbit coupling rest on a further run, with no atom moved. All the others leave it out. In our tests on six compounds, our DFT code and VASP differed by 0.01 eV per atom on average in the coupling's effect on the formation energy.", "The hull is built from a list of measured and predicted phases of these elements, in the same method. Most of those were relaxed by a learned potential and then loosely by DFT, which in a few left the potential's cell as it was.", "In our tests the cohesive energies of 22 transition metals missed by 0.4 eV per atom on average, and a compound carries its elements' errors in proportion.", "Without spin–orbit coupling, which lowers free atoms of Tl, Pb, Bi and Po, the cohesive energy is too high.", "The states at the Fermi level are averaged over about 0.1 eV.", "The formation energy is relative to hcp Tl, fcc Cu, trigonal Te and trigonal Se.", "Our list of phases has no other structure of this formula, so none was compared."], "values": {"formation_energy_eV_per_atom": -0.268, "energy_above_hull_meV_per_atom": 0, "cohesive_energy_eV_per_atom": 3.2, "band_gap_eV": 0.0, "states_at_fermi_level_per_eV_per_atom": 0.27, "unenhanced_sommerfeld_coefficient_mJ_per_K2_per_mol_of_atoms": 0.64, "density_g_per_cm3": 7.72, "volume_Å3_per_atom": 23.14, "magnetic_order": "none", "formation_energy_with_spin_orbit_eV_per_atom": -0.241, "band_gap_with_spin_orbit_eV": 0.0, "states_at_fermi_level_with_spin_orbit_per_eV_per_atom": 0.28, "dimensions_of_bonding": 2, "is_polar": true, "nearest_neighbours_Å": {"Cu–Se": 2.46, "Cu–Te": 2.61, "Tl–Se": 3.32}, "neighbours": {"Tl": "4 Se at 3.32 Å [TlSe₄, all to one side, with angles of 72 and 112°]", "Cu": "2 Se at 2.46 Å, 2 Te at 2.61 Å and 4 Cu at 2.76 Å [CuSe₂Te₂ tetrahedron, angles 97 to 114°]", "Te": "4 Cu at 2.61 Å", "Se": "4 Cu at 2.46 Å and 4 Tl at 3.32 Å"}, "shortest_distances_of_other_pairs_Å": {"Tl–Cu": 3.89, "Tl–Tl": 3.9}, "lowest_mixture_of_other_formulas": [{"formula": "TlCu2Se2", "space_group": "I4/mmm", "share_of_atoms": 0.5, "formation_energy_eV_per_atom": -0.318, "structure_is_from": "the Materials Project"}, {"formula": "TlCu2Te2", "space_group": "I4/mmm", "share_of_atoms": 0.5, "formation_energy_eV_per_atom": -0.197, "structure_is_from": "the Materials Project"}], "energy_above_that_mixture_meV_per_atom": -10}, "structure": {"cell": {"a": 3.901, "c": 15.202}, "sites": [["Tl", "2a", 0, 0, 0], ["Cu", "4b", 0, 0.5, 0.221], ["Te", "2a", 0, 0, 0.3348], ["Se", "2a", 0, 0, 0.622]], "relaxed_in": "r²SCAN", "before_relaxation": {"source": "a calculated one from the Open Quantum Materials Database", "space_group": "I4mm", "cell": {"a": 3.91, "c": 14.82}, "sites": [["Tl", "2a", 0, 0, 0], ["Cu", "4b", 0, 0.5, 0.2269], ["Te", "2a", 0, 0, 0.3458], ["Se", "2a", 0, 0, 0.6244]]}}, "notes_on_the_results": {"notes": ["Through its 4 Se, Tl shares edges with 4 Tl and 4 Cu, and corners with 4 Tl (Tl–Se–Tl 112°) and 8 Cu. Through its 2 Te and 2 Se, Cu shares edges with 2 Tl and 4 Cu, and corners with 4 Tl and 4 Cu (Cu–Se/Te–Cu 97 to 105°).", "The strongest bonds, judged by their lengths, form layers, and the shortest contact between those is Tl–Te at 3.73 Å.", "The relaxed crystal is itself among the listed phases, one from OQMD.", "No lower state came from starting with parallel spins."]}, "run_times": {"relaxation_and_ground_state": ["The learned potential PET-MAD, first guess at the structure, which DFT may not use (5 atoms): 16 s on 4 vCPUs (Intel Xeon).", "Our DFT code, r²SCAN single point, 4 runs (5 atoms): from 10 s (72 k-points, spin-polarised) to 18 s (400 k-points, spin-polarised, light settings) on 4 vCPUs (Intel Xeon), summing to 60 s.", "Our DFT code, r²SCAN relaxation, 2 runs (5 atoms, 6 steps): 26 s (400 k-points) and 40 s (800 k-points) on 4 vCPUs (Intel Xeon).", "Our DFT code, r²SCAN single point with band energies (5 atoms, 400 k-points, bands at 172 k-points): 19 s on 4 vCPUs (Intel Xeon).", "Our DFT code, r²SCAN single point with density of states (5 atoms, 243 k-points, 1,944-point k-mesh for the density of states): 20 s on 4 vCPUs (Intel Xeon).", "Our DFT code, r²SCAN+SOC single point with density of states (5 atoms, 243 k-points, 1,944-point k-mesh for the density of states): 23 s on 16 vCPUs (Intel Xeon).", "Together these used 18 vCPU-minutes."]}}